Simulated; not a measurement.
{"formula": "KCuZrSe3", "space_group": "Cmcm", "property": "point defect", "of": {"defect": "K on Cu's site"}, "method": {"name": "HSE06 supercell at one k-point, with the atoms held where r²SCAN left them after a search in PBEsol, and corrected for its size", "program": "VASP 6.6.1, with our DFT code for the band gap and the permittivities, and pydefect 0.10.1 for the correction"}, "notes": ["Charges from +2 to −2 were calculated, in a supercell of 60 atoms whose images lie 10.2 Å apart. There, at one mean-value k-point, away from Γ, VASP relaxed 17 defect structures with PBEsol, and then, with r²SCAN, the best at each charge that the defect held. A relaxation stops, often at its first step in the second functional, once it is predicted to gain under 4 meV more in the first or 8 meV in the second, and that gain is counted. One that runs out of steps may have up to 50 meV left. The size correction (after Kumagai and Oba) uses a static permittivity of 8 to 137 by axis, from our DFT code's perturbation theory with r²SCAN. That functional gives this crystal a direct gap of only 0.51 eV, so the permittivity is a rough one, from a coarse k-mesh that avoids the points of high symmetry.", "VASP then ran HSE06 on one of the defect's structures and on the perfect cell, with the atoms held. Those are the states that were stable in r²SCAN or might become so, and the hybrid hasn't tested any other charge. The valence-band top is the perfect cell's highest level, moved by r²SCAN's step from its k-point to the true top, and the gap of 1.0 eV is HSE06's by our DFT code.", "The remaining notes are on the crystal's structure and ground state.", "r²SCAN puts Cu's and Ag's filled d levels too high, so such a compound's gap is typically 0.6 to 1.1 eV too narrow, and can close."], "caution": "Some of these results are doubtful; see the notes after them.", "values": {"host_band_gap_eV": 1.01, "stable_charges": [0], "transition_levels": []}, "structure": {"cell": {"a": 3.898, "b": 14.682, "c": 10.206}, "sites": [["K", "4c", 0, 0.2519, 0.25], ["Cu", "4c", 0, 0.5328, 0.25], ["Zr", "4a", 0, 0, 0], ["Se", "4c", 0, 0.9328, 0.25], ["Se", "8f", 0, 0.3765, 0.5541]], "relaxed_in": "r²SCAN", "starting_structure": "a calculated one from the Materials Project"}, "ground_state": {"method": "r²SCAN", "program": "our DFT code", "energy_above_hull_meV_per_atom": 0, "magnetic_order": "none"}, "notes_on_the_results": {"notes": ["The defect is neutral at every Fermi level, with no level found in the gap. No positive state was found to be stable in the gap. No negative state was found to be stable in the gap.", "Counting from the valence-band top, the study from r²SCAN's energies, in the same gap, has no level in the gap.", "At a charge of 0, it has 1 K at 2.73 Å, 5 Se at 2.82 to 3.18 Å and 1 Cu at 3.10 Å, where Cu had 4 Se at 2.40 to 2.44 Å (of which 1 Se is now 4.25 Å away), and lies 2.0 Å off the site, and one K atom has moved 0.8 Å away from the defect's site.", "At a charge of 0 it has moved so far that it is really an interstitial beside a vacancy. An electron that might trap itself beside it wasn't sought. Only the nearest neighbours are listed, so longer bonds may be left out."], "on_the_method": {"known_error": "This sort of defect wasn't checked systematically, but donors' levels deeper than 0.1 eV were 0.3 eV from measured ones on average, and anion vacancies' 0.5 eV."}}, "run_times": {"this_property": ["Our DFT code, r²SCAN single point (12 atoms, 48 k-points): 15 s on 4 vCPUs (Intel Xeon Platinum 8488C).", "Our DFT code, HSE06 single point with band energies (12 atoms, 81 k-points, bands at 3 k-points): 5.0 min on 16 vCPUs (Intel Xeon).", "Our DFT code, r²SCAN single point with band energies (12 atoms, 81 k-points, bands at 4 k-points): 9 s on 4 vCPUs (AMD EPYC).", "Our DFT code, r²SCAN DFPT permittivity and Born charges with their ground state (12 atoms, 48 k-points): 2.6 min on 16 vCPUs (AMD EPYC).", "Our DFT code, r²SCAN DFPT Γ-point phonons with their ground state (12 atoms, 48 k-points): 41 min on 16 vCPUs (Intel Xeon).", "pydefect, finite-size charge corrections, 14 runs: 2 to 4 s each on 4 vCPUs (AMD EPYC), summing to 41 s.", "Its runs, timed or not, include those on the perfect crystal, and the semilocal search for the defect's structures."]}}